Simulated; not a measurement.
{"formula": "Y8Zn2Ga", "space_group": "C2/m", "property": "magnetic ordering temperature, exchange couplings and magnons", "method": {"name": "r²SCAN linear response, with a classical Monte Carlo", "program": "The DFT code and UppASD 6.0.2"}, "notes": ["The spins are turned slightly, with all the electrons free to relax, and the energy is mapped on E = −Σ J e·e over pairs of unit vectors, so a positive J favours parallel spins.", "The model leaves out anisotropy, which can hold a collinear order against a small gain.", "The Curie–Weiss temperature is much rougher than an ordering temperature, and can have the wrong sign where couplings compete.", "A coupling's neighbours are the number of such pairs that an atom of its first site has, on average.", "An element's sites are numbered as they come in the structure."], "caution": "Some of these results are doubtful; see the notes after them.", "structure": {"cell": {"a": 18.002, "b": 5.146, "c": 6.85, "beta": 108.27}, "sites": [["Y", "4i", 0.0911, 0, 0.4584], ["Y", "4i", 0.169, 0, 0.9837], ["Y", "4i", 0.3012, 0, 0.6738], ["Y", "4i", 0.4727, 0, 0.2171], ["Zn", "4i", 0.321, 0, 0.2788], ["Ga", "2a", 0, 0, 0]], "relaxed_in": "r²SCAN", "starting_structure": "a calculated one from the Alexandria database"}, "values": {"curie_temperature_K": null, "mean_field_temperature_K": null, "curie_weiss_temperature_K": 30, "model_keeps_the_order": false, "magnon_bandwidth_meV": null, "mean_spins_with_what_they_induce_μB": {"Y1": 0.22, "Y4": 0.1}, "chief_couplings": [{"pair": "Y4–Y4", "distance_Å": 3.41, "neighbours": 1, "J_meV": -0.02}, {"pair": "Y4–Y4", "distance_Å": 3.69, "neighbours": 1, "J_meV": 0.82}, {"pair": "Y1–Y4", "distance_Å": 3.42, "neighbours": 2, "J_meV": 1.5}, {"pair": "Y1–Y4", "distance_Å": 3.81, "neighbours": 2, "J_meV": 1.37}, {"pair": "Y1–Y1", "distance_Å": 3.5, "neighbours": 1, "J_meV": 3.54}, {"pair": "Y1–Y1", "distance_Å": 6.23, "neighbours": 2, "J_meV": 0.57}, {"pair": "Y1–Y1", "distance_Å": 7.99, "neighbours": 2, "J_meV": 0.37}, {"pair": "Y1–Y1", "distance_Å": 9.36, "neighbours": 4, "J_meV": -0.58}]}, "ground_state": {"method": "r²SCAN", "program": "dft", "energy_above_hull_meV_per_atom": 56, "magnetic_order": "ferromagnetic", "kind_of_order_is_decided_in_this_method": false}, "notes_on_the_results": {"notes": ["No d or f shell in it has a moment of over 0.25 μB, so the model takes the atoms with the largest moments for its spins. Such moments needn't act as rigid spins, so its temperatures may be far off.", "In this calculation it is a metal.", "All of one atom's couplings add up to: Y1 +9.81, Y4 +6.72 meV. The model fades them out between 12 and 24 Å, and each sum is of the faded ones, though the chief couplings are given whole.", "Cooled in UppASD, the model ends in a spiral with a period of about 15 Å, 0.58 meV per spin below this order. That gain is 12.4% of the cooled state's energy. In that state the Y1–Y1 pairs at 9.36 Å that are parallel in this order have a mean cosine of −0.74, and the Y1–Y1 pairs at 9.79 Å that are parallel in this order have a mean cosine of −0.90.", "In a classical Monte Carlo (UppASD) the cooled state orders at 23 K, against 41 K in mean field. Since that state isn't the collinear order that was calculated, neither of its temperatures is given as a value. Couplings from small turns may not hold so far from the calculated order, so they suggest only that turning some spins would lower it. Moments this small change their size as they turn, which the model leaves out, so the temperatures may be wrong by a factor of two or more.", "The response is on a k-mesh of 384 points, with a smearing of 0.1 eV.", "A metal's distant couplings converge slowly. In our test on 142 metals of up to 16 atoms, by the force theorem, a k-mesh 1.5 times as fine, with the couplings faded out by 36 Å, changed the mean-field temperature by a median 1%. It changed those stiffnesses and magnon speeds that we would give as values by a median 3%, and one in ten by over 14%, and it reversed the order's stability against small turns in 9 of the metals.", "The remaining notes are on the crystal's structure and ground state.", "The magnetic order is undecided, since a rougher run with opposed spins, which are slight within the atomic spheres, ended near or below parallel spins and wasn't followed up. DFT often gives a metal weak moments that the real one lacks, so this one's may not be real."]}, "run_times": {"this_property": ["r²SCAN single point (11 atoms, 48 k-points, spin-polarised, light settings): 18 s on 4 vCPUs (AMD EPYC).", "r²SCAN single point with exchange couplings (11 atoms, 384 k-points, spin-polarised): 45 min on 16 vCPUs (Intel Xeon).", "UppASD, classical Heisenberg Monte Carlo temperature scan with the model's ground state (4 spins and 1,549 couplings per cell, supercells of some thousands of spins): 7.2 min on 2 vCPUs (AMD EPYC).", "Together these used 12 vCPU-hours."]}}